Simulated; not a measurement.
{"formula": "C7H7BrN2O", "space_group": "P-1", "property": "relaxed structure and formation energy", "method": {"name": "r²SCAN+rVV10", "program": "dft", "known_error": "On molecular and organic crystals with hydrogen in our tests, none with a Hubbard U, it put 14 formation energies 0.1 eV per atom below their measured enthalpies, and made volumes 5% too small, on average. Its competing phases and elements may have used any of our builds. Put on one zero, their energies agreed within 0.13 meV per atom in nine of ten, but about one magnetic run in fifty ended in another state."}, "notes": ["The hull is built from a list of measured and predicted phases of these elements, in the same method. Most of those were relaxed by a learned potential and then loosely by DFT, which in a few left the potential's cell as it was.", "The formation energy leaves out zero-point energy, which matters with so much hydrogen, and in our tests those of compounds rich in N–H bonds lay 0.06 to 0.19 eV per atom below their measured enthalpies.", "The cohesive energy is relative to free atoms, and not to free molecules.", "An organic compound can lie far above the hull and still keep, since its bonds change only over high barriers.", "The groups are judged by their atoms' distances, and leave out bonds to metals.", "A label such as C1 counts that element's sites, in the structure's order.", "The formation energy is relative to graphite, H₂ molecules, O₂ molecules, N₂ molecules and solid Br₂.", "Our list of phases has no other structure of this formula, so none was compared.", "In a crystal of molecules, the gap in r²SCAN+rVV10 was typically 35 to 45% narrower than by G₀W₀ in our tests."], "values": {"formation_energy_eV_per_atom": -0.207, "energy_above_hull_meV_per_atom": 216, "cohesive_energy_eV_per_atom": 4.89, "band_gap_eV": 2.67, "gap_is_direct": true, "least_direct_gap_eV": 2.67, "density_g_per_cm3": 1.93, "volume_Å3_per_atom": 10.27, "magnetic_order": "none", "covalent_groups_of_non_metals_per_formula_unit": {"C7H7N2O": 1}, "dimensions_of_bonding": 0, "is_polar": false, "nearest_neighbours_Å": {"H–N": 1.04, "C–H": 1.08, "C–O": 1.21, "C–N": 1.35, "H–Br": 2.21}, "neighbours": {"C1": "2 H at 1.09 Å (110° apart), 1 N at 1.46 Å and 1 C at 1.52 Å (N–C–C 103°)", "C2": "1 H at 1.08 Å, 1 N at 1.35 Å and 1 C at 1.38 Å (N–C–C 119°)", "C3": "1 O at 1.21 Å, 1 N at 1.39 Å and 1 C at 1.52 Å", "C4, C6 and C7": "1 H at 1.08 Å and 2 C at 1.38 to 1.39 Å (C–C–C 117 to 121°)", "C5": "2 N at 1.36 Å and 1 C at 1.39 Å", "H1, H2, H3, H4, H6 and H7": "1 C at 1.08 to 1.09 Å", "H5": "1 N at 1.04 Å, facing 1 Br at 2.21 Å (N–H···Br 159°)", "O": "1 C at 1.21 Å", "N1": "3 C (1 at 1.35, 1 at 1.36 and 1 at 1.46 Å)", "N2": "1 H at 1.04 Å and 2 C at 1.36 and 1.39 Å (C–N–C 112°)", "Br": "1 H at 2.21 Å"}, "lowest_mixture_of_other_formulas": [{"formula": "C", "share_of_atoms": 0.361}, {"formula": "NH4Br", "space_group": "P-43m", "share_of_atoms": 0.333, "formation_energy_eV_per_atom": -0.6, "structure_is_from": "the Materials Project"}, {"formula": "NH4CH2O2N", "space_group": "Ibam", "share_of_atoms": 0.306, "formation_energy_eV_per_atom": -0.731, "structure_is_from": "the Materials Project"}], "energy_above_that_mixture_meV_per_atom": 216}, "measured": ["Measured at 295 K: a = 7.269 Å, b = 7.709 Å, c = 8.403 Å, α = 67.01°, β = 68.03° and γ = 72.00° (Plutecka et al., Acta Crystallographica B, 2006; COD 2100376). The relaxed volume is 6.3% smaller. In the measured cell, the relaxed fractional coordinates put every atom but H within 0.10 Å of its measured place, and every H within 0.29 Å. A measured place of H is often rough, above all where it was found with X-rays, which hardly see H and put it too near the atom that it is bonded to.", "Measured: volume 10.96 Å³/atom (295 K, diffraction)."], "structure": {"cell": {"a": 7.115, "b": 7.655, "c": 8.207, "alpha": 66.23, "beta": 66.46, "gamma": 72.45}, "sites": [["C", "2i", 0.1271, 0.3328, 0.3037], ["C", "2i", 0.1711, 0.1795, 0.0685], ["C", "2i", 0.1773, 0.2365, 0.4868], ["C", "2i", 0.2293, 0.0115, 0.0244], ["C", "2i", 0.2594, 0.0068, 0.3484], ["C", "2i", 0.3065, 0.84, 0.1439], ["C", "2i", 0.3237, 0.8348, 0.3082], ["H", "2i", -0.0386, 0.3905, 0.3269], ["H", "2i", 0.1159, 0.3194, 0.9816], ["H", "2i", 0.2168, 0.016, 0.8958], ["H", "2i", 0.2176, 0.4479, 0.2066], ["H", "2i", 0.2901, 0.9318, 0.6124], ["H", "2i", 0.3582, 0.7094, 0.1053], ["H", "2i", 0.3859, 0.7042, 0.402], ["O", "2i", 0.1539, 0.3076, 0.6025], ["N", "2i", 0.188, 0.1732, 0.2285], ["N", "2i", 0.2524, 0.0436, 0.5001], ["Br", "2i", 0.3453, 0.6329, 0.8025]], "relaxed_in": "r²SCAN+rVV10", "before_relaxation": {"source": "a measured one from the Crystallography Open Database", "space_group": "P-1", "cell": {"a": 7.269, "b": 7.709, "c": 8.403, "alpha": 67.01, "beta": 68.03, "gamma": 72}, "sites": [["C", "2i", 0.1406, 0.3314, 0.3016], ["C", "2i", 0.1801, 0.1803, 0.07], ["C", "2i", 0.1842, 0.2318, 0.4828], ["C", "2i", 0.2337, 0.0142, 0.0263], ["C", "2i", 0.2598, 0.0053, 0.3456], ["C", "2i", 0.3039, 0.8419, 0.1449], ["C", "2i", 0.3188, 0.8352, 0.3048], ["H", "2i", 0.0006, 0.3904, 0.3166], ["H", "2i", 0.1326, 0.3004, 0.9896], ["H", "2i", 0.2216, 0.0152, 0.916], ["H", "2i", 0.2222, 0.4269, 0.2256], ["H", "2i", 0.2849, 0.9566, 0.5784], ["H", "2i", 0.3446, 0.7261, 0.1129], ["H", "2i", 0.3678, 0.7162, 0.3855], ["O", "2i", 0.1626, 0.3017, 0.5954], ["N", "2i", 0.1947, 0.1722, 0.2277], ["N", "2i", 0.2529, 0.0405, 0.4946], ["Br", "2i", 0.3377, 0.6387, 0.8008]]}}, "notes_on_the_results": {"notes": ["DFT reaches this structure both by itself and after a learned potential has taken the relaxation's first steps. No distortion of lower symmetry was looked for, except any that an order of spins or orbitals brings, so the crystal may be unstable against one.", "Its volume ends 6% smaller than in the measured structure from which it began. The calculation leaves out thermal and zero-point expansion.", "The strongest bonds, judged by their lengths, form separate C₇H₇ON₂ groups and single Br atoms, and the shortest contact between those is H–Br at 2.21 Å. Between atoms other than H it is C–O at 3.05 Å.", "No moments survive from a start with parallel spins.", "The band gap is direct, at Γ."]}, "run_times": {"relaxation_and_ground_state": ["The learned potential PET-MAD, first guess at the structure, which DFT may not use (36 atoms): 46 s on 4 vCPUs (AMD EPYC).", "r²SCAN+rVV10 single point, 2 runs (36 atoms, spin-polarised): 8 s (24 k-points) and 8 s (36 k-points) on 16 vCPUs (AMD EPYC).", "r²SCAN+rVV10 relaxation, 5 runs (36 atoms): from 7 s (36 k-points, 2 steps) to 26 s (24 k-points, 13 steps) on 16 vCPUs (AMD EPYC), summing to 86 s.", "r²SCAN+rVV10 single point with band energies, 2 runs (36 atoms, 36 k-points): 5 s (bands at 7 k-points) and 11 s (bands at 124 k-points) on 16 vCPUs (AMD EPYC).", "Together these used 35 vCPU-minutes."]}}